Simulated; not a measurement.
{"formula": "KC3O3", "space_group": "Fddd", "property": "electric field gradients and quadrupole couplings", "method": {"name": "r²SCAN", "program": "dft", "known_error": "In our tests on 74 crystals, 83 quadrupole couplings of various elements lay typically 10% from the measured ones, and within 25% four times in five, though small ones can be far off."}, "notes": ["The gradients are for atoms at rest. Vzz is the tensor's principal value of largest size. A coupling is the size of eQVzz/h, for the isotope's tabulated quadrupole moment Q (Stone, IAEA, INDC(NDS)-0833, 2021). A site's number counts its element's sites in the structure's order.", "The remaining notes are on the crystal's structure and ground state.", "The gap in r²SCAN is typically 20 to 30% too narrow, by our tests."], "values": {"sites": {"K": {"Vzz_1e21_V_per_m2": -1.22, "asymmetry": 0.7, "Vzz_axis": "at 40° to its shortest bond (to O)", "isotope": "39K", "quadrupole_coupling_size_MHz": 1.77, "highest_NQR_line_MHz": 0.957}, "C1": {"Vzz_1e21_V_per_m2": 3.75, "asymmetry": 0.35}, "C2": {"Vzz_1e21_V_per_m2": 3.84, "asymmetry": 0.36}, "O1": {"Vzz_1e21_V_per_m2": -16.8, "asymmetry": 0.02, "isotope": "17O", "quadrupole_coupling_size_MHz": 10.4, "highest_NQR_line_MHz": 3.13}, "O2": {"Vzz_1e21_V_per_m2": -16.7, "asymmetry": 0.02, "isotope": "17O", "quadrupole_coupling_size_MHz": 10.3, "highest_NQR_line_MHz": 3.1}}}, "structure": {"origin_choice": 2, "cell": {"a": 8.412, "b": 12.119, "c": 15.658}, "sites": [["K", "16f", 0.125, 0.2728, 0.125], ["C", "16g", 0.125, 0.125, 0.5305], ["C", "32h", 0.0267, 0.3699, 0.922], ["O", "16g", 0.125, 0.125, 0.4513], ["O", "32h", 0.0953, 0.3613, 0.2891]], "relaxed_in": "r²SCAN", "starting_structure": "a measured one from the Crystallography Open Database"}, "ground_state": {"method": "r²SCAN", "program": "dft", "energy_above_hull_meV_per_atom": 264, "magnetic_order": "none"}, "run_times": {"this_property": ["r²SCAN single point with electric field gradients (28 atoms, 5×5×5 k-mesh): 6 s on 16 vCPUs (AMD EPYC)."]}}